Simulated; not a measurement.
{"formula": "IrPd2Zn8", "space_group": "Immm", "property": "Mössbauer parameters", "of": {"nucleus": "193Ir"}, "method": {"name": "r²SCAN", "program": "dft", "known_error": "These runs use's own PAW data, which differ from the ground state's."}, "notes": ["Spin–orbit coupling is left out, which can move the gradients at and beside Ir. In our tests it moved some heavy elements' by next to nothing, and Bi's in Bi₂Se₃ by over half."], "structure": {"cell": {"a": 4.111, "b": 6.65, "c": 11.494}, "sites": [["Ir", "2a", 0, 0, 0], ["Pd", "4i", 0, 0, 0.2941], ["Zn", "4h", 0, 0.1977, 0.5], ["Zn", "4j", 0.5, 0, 0.1487], ["Zn", "8l", 0, 0.2942, 0.1432]], "relaxed_in": "r²SCAN", "starting_structure": "a calculated one from the Alexandria database"}, "values": {"sites": {"Ir": {"isomer_shift_mm_per_s": -0.57, "quadrupole_splitting_mm_per_s": -1.8, "Vzz_1e21_V_per_m2": -10.7, "asymmetry": 0.77, "Vzz_axis": "along b"}}}, "ground_state": {"method": "r²SCAN", "program": "dft", "energy_above_hull_meV_per_atom": 26, "magnetic_order": "none"}, "notes_on_the_results": {"notes": ["The parameters are for atoms at rest. Velocities are for the γ ray of 73 keV. The splitting has the sign of eQVzz, for the ground level's tabulated quadrupole moment Q of +751 mb (Stone, IAEA, INDC(NDS)-0833, 2021).", "By Löwdin's projections in the DFT code, Ir's d orbitals hold 8.63 electrons, and dxy + dx²−y² − (dxz + dyz)/2 − dz² is +0.05, with z along the axis of Vzz. These counts move charge from anions to cations, so they compare only between sites with like neighbours, and to about 0.03 electron. A positive imbalance makes Vzz more positive, but uneven p orbitals, which aren't counted, often outweigh it.", "The isomer shift is against Ir metal, from the density at the nucleus by a straight line that is fitted to the measured shifts of 7 sites. So few sites make the known error itself unsure, and five of them are complex ions, which we calculated in salts of our own choice."]}, "run_times": {"this_property": ["r²SCAN single point with electric field gradients (11 atoms, 1,296 k-points): 2.2 min on 4 vCPUs (Intel Xeon).", "r²SCAN single point with electric field gradients on a coarser k-mesh as a check (11 atoms, 648 k-points): 20 s on 4 vCPUs (Intel Xeon).", "r²SCAN single point (11 atoms, 648 k-points): 13 s on 16 vCPUs (AMD EPYC).", "Together these used 14 vCPU-minutes."]}}